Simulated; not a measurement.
{"formula": "C11H19NO8", "space_group": "P2_1", "property": "Bader charges", "method": {"name": "r²SCAN+rVV10, with Bader's analysis of the density", "program": "our DFT code", "known_error": "In our tests on over 100 crystals, our DFT code's and VASP's mean charges of an element differed by 0.01 e in the median, and by about 0.3 e at most, in perchlorates, where our DFT code's match a calculation with all the electrons."}, "notes": ["Sites are numbered by element in the order of the structure's list, and are given only where an element's atoms differ by 0.05 e or more.", "A Bader charge is not an oxidation state: in a salt it's usually smaller, and in an alloy it also counts how the atoms share the space.", "Our own script averages the atoms' charges, and gives any maximum of the density on a bond between two like atoms of a non-metal or metalloid to those atoms.", "The remaining notes are on the crystal's structure and ground state.", "In a crystal of molecules, the gap in r²SCAN+rVV10 was typically 35 to 45% narrower than by G₀W₀ in our tests."], "structure": {"cell": {"a": 7.236, "b": 8.884, "c": 10.034, "beta": 95.68}, "sites": [["C", "2a", 0.006, 0, 0.218], ["C", "2a", 0.0373, 0.4274, 0.3498], ["C", "2a", 0.0516, 0.8884, 0.135], ["C", "2a", 0.1179, 0.3456, 0.9542], ["C", "2a", 0.183, 0.5437, 0.8236], ["C", "2a", 0.1901, 0.1898, 0.9163], ["C", "2a", 0.2, 0.6445, 0.4508], ["C", "2a", 0.2874, 0.3856, 0.5224], ["C", "2a", 0.3535, 0.4781, 0.299], ["C", "2a", 0.3725, 0.1464, 0.9946], ["C", "2a", 0.4703, 0.4241, 0.6042], ["H", "2a", 0.0125, 0.9979, 0.7345], ["H", "2a", 0.0522, 0.3105, 0.3208], ["H", "2a", 0.0582, 0.9379, 0.5734], ["H", "2a", 0.0817, 0.1093, 0.9376], ["H", "2a", 0.0986, 0.3471, 0.061], ["H", "2a", 0.1061, 0.6435, 0.5289], ["H", "2a", 0.141, 0.7081, 0.3641], ["H", "2a", 0.1771, 0.3845, 0.5891], ["H", "2a", 0.2284, 0.0396, 0.3466], ["H", "2a", 0.2994, 0.2717, 0.4828], ["H", "2a", 0.3108, 0.8408, 0.1954], ["H", "2a", 0.2984, 0.5513, 0.2174], ["H", "2a", 0.3222, 0.2383, 0.7598], ["H", "2a", 0.3348, 0.6878, 0.4891], ["H", "2a", 0.3585, 0.3622, 0.2639], ["H", "2a", 0.4077, 0.0326, 0.9626], ["H", "2a", 0.4892, 0.5174, 0.3404], ["H", "2a", 0.4836, 0.1423, 0.1766], ["H", "2a", 0.4816, 0.2233, 0.9675], ["O", "2a", 0.0938, 0.0662, 0.3268], ["O", "2a", 0.2044, 0.8085, 0.1286], ["O", "2a", 0.2103, 0.1819, 0.7782], ["O", "2a", 0.2537, 0.4579, 0.9289], ["O", "2a", 0.2758, 0.641, 0.7754], ["O", "2a", 0.3564, 0.1515, 0.1338], ["O", "2a", 0.4257, 0.0245, 0.4324], ["O", "2a", 0.503, 0.341, 0.706], ["N", "2a", 0.2233, 0.4854, 0.4062]], "relaxed_in": "r²SCAN+rVV10", "starting_structure": "a measured one from the Crystallography Open Database"}, "values": {"mean_charges_e": {"C": 0.64, "H": 0.2, "O": -1.22, "N": -1.04}, "charges_of_unlike_sites_e": {"C1": 0.63, "C2": 0.22, "C3": 0.66, "C4": 0.46, "C5": 1.55, "C6": 0.58, "C7": 0.23, "C8": 0.23, "C9": 0.21, "C10": 0.54, "C11": 1.78, "H1": 0.1, "H2": 0.11, "H3": 0.07, "H4": 0.02, "H5": 0.07, "H6": 0.11, "H7": 0.07, "H8": 0.09, "H9": 0.65, "H10": 0.11, "H11": 0.66, "H12": 0.08, "H13": 0.63, "H14": 0.09, "H15": 0.1, "H16": 0.03, "H17": 0.11, "H18": 0.62, "H19": 0.03, "O1": -1.25, "O2": -1.24, "O3": -1.2, "O4": -1.12, "O5": -1.25, "O6": -1.19, "O7": -1.27, "O8": -1.27}, "mean_basin_volumes_Å3": {"C": 7.3, "H": 5.0, "O": 15.9, "N": 7.3}}, "ground_state": {"method": "r²SCAN+rVV10", "program": "our DFT code", "energy_above_hull_meV_per_atom": 199, "magnetic_order": "none"}, "notes_on_the_results": {"notes": ["The basins leave out 3% of the cell, where the density is under 0.001 electrons per bohr³.", "The remaining notes are on the crystal's structure and ground state.", "Its volume ends 6% smaller than in the measured structure from which it began. The calculation leaves out thermal and zero-point expansion."]}, "run_times": {"this_property": ["Our DFT code, r²SCAN+rVV10 single point with Bader charges (78 atoms, 60 k-points): 66 s on 16 vCPUs (Intel Xeon)."]}}